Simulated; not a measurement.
{"formula": "CaTi2TeO8", "space_group": "C2/m", "property": "relaxed structure and formation energy", "method": {"name": "r²SCAN", "program": "dft", "known_error": "On oxides and halides in our tests, it missed measured formation enthalpies by 0.07 eV per atom and volumes by 1% on average. Its competing phases and elements may have used any of our builds. Put on one zero, their energies agreed within 0.13 meV per atom in nine of ten, but about one magnetic run in fifty ended in another state."}, "notes": ["A learned potential took the relaxation's first steps, and DFT finished it. No distortion of lower symmetry was looked for, except any that an order of spins or orbitals brings, so the crystal may be unstable against one.", "The values with spin–orbit coupling rest on a further run, with no atom moved. All the others leave it out.", "The hull is built from a list of measured and predicted phases of these elements, in the same method. Most of those were relaxed by a learned potential and then loosely by DFT, which in a few left the potential's cell as it was.", "In our tests the cohesive energies of 22 transition metals missed by 0.4 eV per atom on average, and a compound carries its elements' errors in proportion.", "A label such as O1 counts that element's sites, in the structure's order.", "Our list of phases has no other structure of this formula, so none was compared.", "The gap in r²SCAN is typically 20 to 30% too narrow, by our tests."], "values": {"formation_energy_eV_per_atom": -2.572, "energy_above_hull_meV_per_atom": 92, "cohesive_energy_eV_per_atom": 5.61, "band_gap_eV": 2.58, "gap_is_direct": false, "least_direct_gap_eV": 2.97, "density_g_per_cm3": 4.47, "volume_Å3_per_atom": 12.12, "magnetic_order": "none", "formation_energy_with_spin_orbit_eV_per_atom": -2.566, "band_gap_with_spin_orbit_eV": 2.58, "least_direct_gap_with_spin_orbit_eV": 2.97, "dimensions_of_bonding": 3, "is_polar": false, "nearest_neighbours_Å": {"Ti–O": 1.77, "Te–O": 1.91, "Ca–O": 2.28}, "neighbours": {"Ca": "6 O (4 at 2.28 and 2 at 2.33 Å) [CaO₆ octahedron, angles 71 to 109°]", "Ti": "5 O at 1.77 to 2.10 Å", "Te": "6 O (2 at 1.91 and 4 at 1.93 Å) [TeO₆ octahedron, angles 87 to 93°]", "O1": "1 Ti at 1.91 Å and 1 Te at 1.91 Å (Ti–O–Te 132°)", "O2": "2 Ti at 1.77 and 2.10 Å (102° apart) and 1 Ca at 2.33 Å", "O3": "1 Ti at 1.92 Å, 1 Te at 1.93 Å (Ti–O–Te 143°) and 1 Ca at 2.28 Å"}, "shortest_distances_of_other_pairs_Å": {"Ti–Ti": 3.02, "Ca–Ti": 3.5}, "lowest_mixture_of_other_formulas": [{"formula": "CaTiTeO6", "space_group": "P-31c", "share_of_atoms": 0.75, "formation_energy_eV_per_atom": -2.444, "structure_is_from": "Alexandria"}, {"formula": "TiO2", "space_group": "I4_1/amd", "share_of_atoms": 0.25, "formation_energy_eV_per_atom": -3.326, "structure_is_from": "the Materials Project"}], "energy_above_that_mixture_meV_per_atom": 92}, "structure": {"cell": {"a": 7.093, "b": 6.32, "c": 6.528, "beta": 96.23}, "sites": [["Ca", "2a", 0, 0, 0], ["Ti", "4i", 0.4516, 0, 0.7687], ["Te", "2c", 0, 0, 0.5], ["O", "4i", 0.2705, 0, 0.5304], ["O", "4i", 0.3267, 0, 0.9899], ["O", "8j", 0.0052, 0.2092, 0.7156]], "relaxed_in": "r²SCAN", "before_relaxation": {"source": "a calculated one from the Alexandria database", "space_group": "C2/m", "cell": {"a": 7.318, "b": 6.347, "c": 6.637, "beta": 97.3}, "sites": [["Ca", "2a", 0, 0, 0], ["Ti", "4i", 0.4446, 0, 0.7707], ["Te", "2c", 0, 0, 0.5], ["O", "4i", 0.265, 0, 0.537], ["O", "4i", 0.3276, 0, 0.9904], ["O", "8j", 0.0046, 0.2104, 0.7165]]}}, "notes_on_the_results": {"notes": ["Through its 6 O, Ca shares edges with 2 Te, and corners with 8 Ti. Through its 5 O, Ti shares an edge with 1 Ti, and corners with 4 Ca and 3 Te. Through its 6 O, Te shares edges with 2 Ca, and corners with 6 Ti.", "The formation energy is relative to fcc Ca, ω-Ti (lower in r²SCAN than its usual form), trigonal Te and O₂ molecules.", "The TiO₂ in the mixture lies 14 meV per atom below its usual form, which is in space group P4_2/mnm (COD 9001681).", "No moments survive from a start with parallel spins.", "The band gap is indirect, from Γ to a point near k = (0.92, 0, −0.25). The least direct gap lies at Γ. Here k is in the reciprocal axes of the conventional cell."]}, "run_times": {"relaxation_and_ground_state": ["The learned potential PET-MAD, first guess at the structure, which DFT may not use (12 atoms): 15 s on 4 vCPUs (AMD EPYC).", "r²SCAN single point, 3 runs (12 atoms): from 7 s (45 k-points) to 17 s (256 k-points) on 4 vCPUs (AMD EPYC), summing to 38 s.", "r²SCAN relaxation (12 atoms, 64 k-points, 8 steps): 19 s on 4 vCPUs (AMD EPYC).", "r²SCAN single point with band energies (12 atoms, 64 k-points, bands at 149 k-points): 8 s on 16 vCPUs (AMD EPYC).", "r²SCAN single point with band energies (12 atoms, 64 k-points, bands at 15 k-points): 9 s on 4 vCPUs (AMD EPYC).", "r²SCAN+SOC single point with band energies (12 atoms, 45 k-points, bands at 11 k-points): 6 s on 16 vCPUs (Intel Xeon).", "Together these used 9.1 vCPU-minutes."]}}